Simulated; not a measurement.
{"material": "amorphous Ge₃₂As₁₄Se₅₄", "family": "infrared chalcogenide glasses", "design": {"base": "Se", "second": "As", "second_percent": 14, "third": "Ge", "third_percent": 32, "fourth": null, "fourth_percent": 0}, "nominal_atomic_percent": {"As": 14.0, "Ge": 32.0, "Se": 54.0}, "method": "One cell of this glass, which learned potentials quenched from the melt and DFT then relaxed. One cell's values scatter about the glass's. The melts were cooled under a load, which was chosen to bring six trial glasses near their measured densities. So fast a quench leaves more disorder than a real glass has, and the composition may really crystallise or unmix. VASP then calculated the cells in r²SCAN+rVV10 at one k-point, without spin. A cell counts as relaxed if no force is over 0.15 eV/Å. A learned potential proposes how the ions follow a strain or a field, and directions in which it slides are pinned. That can leave one cell's modulus a fifth too high. The moduli are Voigt's averages, an upper bound. Neighbours are counted within 0.4 Å of the sum of their covalent radii but not across four-membered rings, and their means are over the atoms. The mean bond length averages each kind of bond's median. The formation energy is from the elements' crystals and molecules, whose runs had their own cutoff and k-meshes, with no correction. The electrons' responses are plain r²SCAN's. The spectrum is of independent electrons on a finer mesh, with the empty bands raised by HSE06's shift. Tauc's line is fitted where α is 100,000 to 400,000 per cm. The index is at 1550 nm, from that spectrum alone. The index leaves out the defects' absorption, below the Tauc gap or under 0.25 eV in r²SCAN. A nearly gapless cell's index can be a fifth from the others'.", "check_against_measurements": {"summary": "Against measurements on chalcogenide films and glasses, this method's mean error, and its root-mean-square error in a change, were: density 3% low and 4% (32 cases, and 1 with no value); Young's modulus 14% low and 20% (32 cases); index 7% high and 11% (18 cases); dielectric constant κ 4% high and 24% (8 cases, and 2 with no value); Tauc gap 22% low and 29% (27 cases). Over amorphous materials of all sorts, they were 1% high and 2% for 50 bond lengths, and 1% high and 13% for 53 coordination numbers. Between like materials the Tauc gap did no better than predicting no change. There were too few cases to judge dielectric constant κ. No formation energy or thermal conductivity was compared.", "properties": {"density": {"bar": "met", "least_change_taken_as_resolved": "10%"}, "Young's modulus": {"bar": "missed, with an error in a change of 20%, against a bar of 13% and 44% for predicting no change", "least_change_taken_as_resolved": "22%"}, "refractive index": {"bar": "missed, with an error in a change of 11%, against a bar of 3.5% and 22% for predicting no change", "least_change_taken_as_resolved": "13%"}, "mean bond length": {"bar": "missed, with an error in a change of 2.7% among films, against a bar of 2% and 22% for predicting no change", "least_change_taken_as_resolved": "4%"}, "mean coordination number": {"bar": "missed, with an error in a change of 13% (15% among films), against a bar of 10% and 69% for predicting no change", "least_change_taken_as_resolved": "17%"}}, "failed": {"Tauc gap, between like materials": "an error in a change of 29%, against a bar of 9% and 24% for predicting no change"}}, "atoms_in_the_cell": {"As": 14, "Ge": 32, "Se": 54}, "density_g_per_cm3": 4.441, "youngs_modulus_gpa": 19.917, "mean_coordination": 2.78, "mean_bond_length_angstrom": 2.422, "formation_energy_ev_per_atom": -0.132, "static_dielectric_constant": 11.902, "refractive_index": 2.854, "tauc_gap_ev": 1.383, "bulk_modulus_gpa": 15.267, "shear_modulus_gpa": 7.764, "electronic_dielectric_constant": 7.655, "hse06_gap_between_levels_at_gamma_ev": 1.696, "failures": [], "structure_from_the_learned_potential": {"cubic_cell_side_angstrom": 14.105, "positions_angstrom": {"As": [[8.583, 10.042, 2.328], [7.66, 12.198, 1.556], [12.601, 10.115, 11.903], [3.393, 7.557, 5.235], [3.531, 6.829, 7.672], [8.982, 13.634, 11.887], [5.358, 11.746, 10.037], [2.983, 2.805, 5.916], [7.407, 1.299, 11.271], [10.183, 13.329, 9.706], [10.263, 2.43, 5.621], [8.749, 2.892, 9.902], [2.327, 11.773, 1.997], [8.392, 13.253, 7.96]], "Ge": [[11.655, 1.603, 3.634], [3.362, 0.67, 10.082], [6.988, 4.976, 7.775], [13.09, 0.526, 13.194], [4.901, 5.838, 0.03], [10.826, 1.161, 12.193], [6.531, 13.931, 9.494], [13.724, 7.106, 11.107], [10.395, 9.552, 0.724], [1.183, 2.91, 7.637], [8.761, 9.701, 6.464], [4.764, 9.42, 6.194], [7.244, 1.411, 3.215], [1.064, 1.175, 2.213], [13.116, 4.015, 0.983], [14.063, 0.205, 5.875], [2.022, 6.791, 13.249], [1.097, 8.528, 5.613], [7.841, 7.611, 13.519], [11.669, 8.805, 4.165], [3.479, 12.852, 12.839], [9.238, 2.608, 0.87], [1.601, 11.252, 6.724], [6.203, 12.922, 5.121], [2.617, 4.608, 2.571], [2.041, 4.951, 10.348], [9.501, 6.217, 5.605], [8.59, 3.296, 4.074], [12.482, 4.857, 9.262], [5.481, 12.072, 2.823], [5.021, 9.137, 11.498], [14.036, 11.635, 13.188]], "Se": [[1.931, 7.533, 10.67], [3.014, 12.37, 10.061], [12.184, 7.338, 9.393], [7.095, 5.338, 13.493], [3.163, 2.458, 1.951], [6.828, 8.858, 1.214], [12.968, 12.92, 0.756], [13.588, 2.974, 3.256], [11.216, 4.601, 6.069], [10.749, 10.607, 5.481], [10.709, 0.861, 1.505], [10.893, 1.591, 9.719], [9.575, 4.47, 2.259], [10.053, 3.32, 12.866], [13.176, 2.111, 6.917], [13.276, 7.246, 5.032], [4.038, 13.428, 1.343], [0.442, 2.274, 13.836], [0.6, 5.184, 8.031], [4.007, 10.178, 2.666], [8.421, 13.394, 3.589], [4.668, 5.803, 2.411], [1.098, 9.269, 7.892], [4.501, 4.601, 7.755], [4.86, 1.076, 8.316], [13.816, 4.789, 11.596], [7.367, 5.143, 5.155], [3.99, 11.679, 6.585], [0.718, 10.658, 4.59], [1.939, 4.718, 4.894], [12.41, 9.693, 2.057], [10.524, 10.853, 12.84], [7.394, 8.493, 11.382], [10.13, 7.324, 13.989], [9.905, 7.331, 3.571], [8.3, 10.879, 8.5], [0.769, 5.725, 1.606], [0.261, 13.399, 11.593], [4.248, 8.11, 13.734], [1.375, 1.969, 9.836], [5.446, 1.171, 4.632], [2.031, 0.662, 4.849], [4.149, 1.094, 12.217], [1.823, 10.483, 14.096], [3.296, 4.606, 12.955], [9.263, 7.594, 7.49], [0.307, 12.918, 7.755], [6.982, 1.791, 0.888], [12.427, 13.537, 4.358], [5.43, 8.255, 8.163], [7.835, 2.598, 7.731], [5.695, 11.568, 12.439], [13.279, 8.188, 13.149], [6.857, 9.609, 4.943]]}}, "structure_relaxed_by_dft": {"cubic_cell_side_angstrom": 14.188, "positions_angstrom": {"As": [[8.599, 9.979, 2.317], [7.733, 12.191, 1.56], [12.571, 10.24, 11.932], [3.352, 7.633, 5.164], [3.559, 6.908, 7.616], [9.027, 13.869, 12.17], [5.493, 11.906, 10.162], [3.043, 2.78, 5.968], [7.496, 1.423, 11.432], [10.076, 13.055, 10.032], [10.374, 2.478, 5.698], [8.912, 3.013, 10.033], [2.318, 11.787, 1.942], [8.436, 13.294, 8.24]], "Ge": [[11.763, 1.67, 3.701], [3.402, 0.715, 10.204], [7.106, 4.949, 7.811], [13.111, 0.579, 13.277], [4.908, 5.829, 14.163], [10.911, 1.276, 12.254], [6.603, 14.134, 9.674], [13.828, 7.218, 11.047], [10.456, 9.5, 0.738], [1.24, 2.95, 7.685], [8.597, 9.947, 6.556], [4.75, 9.501, 6.048], [7.342, 1.295, 3.288], [0.997, 1.208, 2.226], [13.197, 4.131, 1.027], [14.144, 0.243, 5.932], [1.984, 6.81, 13.267], [1.057, 8.561, 5.587], [7.881, 7.606, 13.52], [11.701, 8.824, 4.165], [3.501, 12.944, 12.92], [9.303, 2.604, 0.933], [1.604, 11.321, 6.668], [6.255, 12.835, 5.15], [2.7, 4.565, 2.583], [2.106, 5.05, 10.31], [9.513, 6.286, 5.594], [8.654, 3.235, 4.144], [12.614, 4.958, 9.185], [5.538, 12.009, 2.836], [5.006, 9.208, 11.579], [14.055, 11.738, 13.228]], "Se": [[1.98, 7.632, 10.678], [3.087, 12.498, 10.151], [12.287, 7.456, 9.334], [7.12, 5.331, 13.55], [3.163, 2.405, 1.947], [6.844, 8.911, 1.058], [13.017, 13.019, 0.736], [13.671, 3.065, 3.304], [11.266, 4.675, 6.065], [10.723, 10.573, 5.392], [10.763, 0.859, 1.639], [11.095, 1.902, 9.939], [9.615, 4.45, 2.343], [10.15, 3.399, 13.071], [13.293, 2.152, 7.013], [13.342, 7.253, 5.008], [4.077, 13.428, 1.376], [0.372, 2.339, 13.938], [0.71, 5.263, 7.996], [3.972, 10.177, 2.665], [8.483, 13.321, 3.635], [4.771, 5.708, 2.364], [1.126, 9.337, 7.868], [4.56, 4.673, 7.709], [4.933, 1.193, 8.488], [13.935, 4.881, 11.546], [7.413, 5.075, 5.169], [3.984, 11.767, 6.567], [0.68, 10.688, 4.549], [2.032, 4.686, 4.902], [12.499, 9.572, 1.999], [10.513, 10.89, 12.983], [7.33, 8.402, 11.371], [10.179, 7.309, 13.965], [9.985, 7.296, 3.508], [8.512, 11.236, 9.555], [0.888, 5.755, 1.633], [0.188, 13.519, 11.65], [4.195, 8.107, 13.817], [1.418, 2.021, 9.893], [5.57, 1.064, 4.751], [2.002, 0.692, 4.841], [4.168, 1.128, 12.36], [1.779, 10.556, 14.08], [3.279, 4.625, 12.993], [9.236, 7.664, 7.421], [0.337, 12.985, 7.755], [7.072, 1.724, 0.95], [12.469, 13.669, 4.445], [5.405, 8.392, 8.078], [8.018, 2.588, 7.836], [5.74, 11.615, 12.561], [13.34, 8.299, 13.101], [6.73, 9.572, 4.71]]}}, "run_times": ["melt and quench on a learned NEP in LAMMPS, and an anneal on PET-MAD-S 1.6, 6 runs (100 atoms): 696 to 1,117 s each on 4 vCPUs (AMD EPYC, Intel Xeon).", "r²SCAN+rVV10 relaxation in VASP, 6 runs (100 atoms): 762 to 1,647 s each on 16 vCPUs (AMD EPYC, Intel Xeon).", "r²SCAN response to a field in VASP, 3 runs (100 atoms): 1,469 to 1,966 s each on 16 vCPUs (AMD EPYC).", "r²SCAN+rVV10 force constants in VASP, 3 runs (100 atoms): 426 to 568 s each on 16 vCPUs (AMD EPYC, Intel Xeon).", "r²SCAN+rVV10 elastic constants in VASP, 6 runs (100 atoms): 888 to 1,367 s each on 16 vCPUs (AMD EPYC, Intel Xeon).", "HSE06 levels in VASP, 4 runs (100 atoms): 226 to 389 s each on 16 vCPUs (AMD EPYC, Intel Xeon).", "r²SCAN optical spectrum in VASP, 4 runs (100 atoms): 350 to 778 s each on 16 vCPUs (AMD EPYC, Intel Xeon).", "r²SCAN response to a field in VASP, with no result: 11,811 s on 16 vCPUs (AMD EPYC)."]}